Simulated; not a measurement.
{"formula": "PuHBr2", "space_group": "R3m", "property": "magnetic ordering temperature, exchange couplings and magnons", "method": {"name": "r²SCAN+rVV10 fit to collinear orders' energies, with a classical Monte Carlo", "program": "The DFT code and UppASD 6.0.2", "known_error": "Our tests had too few crystals with such spins to give its error."}, "notes": ["These values belong to the calculated collinear order, which may well not be the real one, and another order would have others.", "The couplings are from the energies of collinear orders, with the relaxed crystal held. 14 runs were made, in cells of up to 16 atoms. The k-meshes have 48 to 120 points. The order's distortion, which is averaged out of the structure, is left out of these runs too. It lowers the calculated order, so the model can understate that order's stability and its ordering temperature.", "The Curie–Weiss temperature is much rougher than an ordering temperature, and can have the wrong sign where couplings compete.", "With the same couplings, quantum spins S would have mean-field and Curie–Weiss temperatures (S + 1)/S times as large as these classical ones.", "The remaining notes are on the crystal's structure and ground state.", "A partly filled 5f shell has several states in r²SCAN, and a calculation can end in one that is up to 0.1 eV per atom above the lowest, with another gap and another ranking of the magnetic orders.", "r²SCAN puts the filled 5f levels of plutonium too high and the empty ones too low, so the real gap may be much wider than r²SCAN's, as it was by 1.5 to 2 eV in our tests of three dioxides. Spin–orbit coupling, which is left out, splits the 5f bands of plutonium, and may change the band gap markedly.", "r²SCAN+rVV10 can choose the wrong magnetic order, or give one to a crystal that really has none."], "caution": "Some of these results are doubtful; see the notes after them.", "structure": {"cell": {"a": 3.936, "c": 20.999}, "sites": [["Pu", "3a", 0, 0, 0], ["H", "3a", 0, 0, 0.3332], ["Br", "3a", 0, 0, 0.5744], ["Br", "3a", 0, 0, 0.7589]], "relaxed_in": "r²SCAN+rVV10", "starting_structure": "a calculated one from the Alexandria database"}, "values": {"curie_temperature_K": null}, "ground_state": {"method": "r²SCAN+rVV10", "program": "dft", "energy_above_hull_meV_per_atom": 0, "magnetic_order": "ferrimagnetic"}, "notes_on_the_results": {"notes": ["The fit is too poor for any of the figures below to be given as a value. Such a misfit comes from couplings of more than two spins, from orbitals that are filled differently in different orders, or from longer couplings than could be fitted.", "They are fitted to E = −Σ J e·e over pairs of unit vectors, so a positive J favours parallel spins. There are 4 couplings, out to 7.9 Å, which take in those of longer bonds. Of the couplings, 3 are too small to tell from none, and taken as none. The fit misses the energies by 2.2 meV per spin, where those energies span 5.1 meV per spin. The spins are Pu 5.0 μB, by the orders' net moments. Spin–orbit coupling is left out, and the functional describes the f moments of Pu badly, so what follows may be far from the truth.", "The chief couplings in meV, each with the first atom's number of such neighbours and how their spins lie: Pu–Pu +0.10 (6 at 7.36 Å, 33% opposed).", "All of one atom's couplings add up to: Pu +0.20 meV. In such a sum each counts as positive where it favours this order. In the model, parallel spins lie 0.20 meV per spin below this order, with the structure held.", "Cooled in UppASD, the model ends in another collinear order, 0.20 meV per spin below this order. That gain is 66.7% of the cooled state's energy. In that state the Pu–Pu pairs at 7.36 Å that are opposed in this order have a mean cosine of +1.00. The gain is under twice what the fit misses its own energies by, so it doesn't show which state is really lower.", "In a classical Monte Carlo (UppASD) the cooled state orders at 1.7 K, against 2.4 K in mean field. That state isn't the collinear order that was calculated. The Curie–Weiss temperature is +2.4 K for these classical spins.", "The remaining notes are on the crystal's structure and ground state.", "The crystal's relaxation began in space group Cm with 4 atoms in the primitive cell, and ended within 0.03 Å of the higher symmetry of space group R3m.", "The ground state's moments on plutonium are the spins alone, without the orbital moments that spin–orbit coupling brings. The real moments on plutonium, and their order, may be quite different, or they may vanish.", "Its opposed Pu moments are equal, as in an antiferromagnet, and it counts as ferrimagnetic only because the cell that was calculated lacks the symmetry that relates their sites in the structure that is given.", "In its magnetic order, a distortion shifts atoms by up to 0.05 Å, which is averaged out in the structure that is given."]}, "run_times": {"this_property": ["r²SCAN+rVV10 single point, 10 runs (spin-polarised): from 1.7 min to 19 min (both of those: 16 atoms, 60 k-points) on 16 vCPUs (Intel Xeon), summing to 74 min.", "r²SCAN+rVV10 single point, 4 runs (8 atoms, spin-polarised): from 2.9 min (100 k-points) to 7.1 min (120 k-points) on 4 vCPUs (Intel Xeon), summing to 20 min.", "UppASD, classical Heisenberg Monte Carlo temperature scan with the model's ground state (4 spins and 12 couplings per cell, supercells of some thousands of spins): 28 s on 16 vCPUs (AMD EPYC).", "Together these used 21 vCPU-hours."]}}